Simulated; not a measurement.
{"formula": "NdIr2Si2", "space_group": "I4/mmm", "property": "electric field gradients and quadrupole couplings", "method": {"name": "r²SCAN", "program": "our DFT code", "known_error": "These runs use's own PAW data, which differ from the ground state's."}, "notes": ["The gradients are for atoms at rest. Vzz is the tensor's principal value of largest size. A coupling is the size of eQVzz/h, for the isotope's tabulated quadrupole moment Q (Stone, IAEA, INDC(NDS)-0833, 2021).", "Spin–orbit coupling is left out, which can move the gradients at and beside Ir. In our tests it moved some heavy elements' by next to nothing, and Bi's in Bi₂Se₃ by over half.", "In our tests on five metals of lanthanides with 4f in the core, each relaxed in both codes, our DFT code's and VASP's gradients at atoms other than the lanthanide and Pt differed by up to a quarter, and small ones and their asymmetries by more.", "Any hyperfine field from the 4f moments of Nd is left out.", "The remaining notes are on the crystal's structure and ground state.", "Nd is calculated as trivalent, with its 4f electrons held in the core, so their moment and levels are left out. Its PAW file is pslibrary's, regenerated with an added f projector that was set by agreement with VASP.", "The ground state's values with spin–orbit coupling are our DFT code's without it, plus the changes that VASP finds in r²SCAN, since our DFT code can't add it with our PAW files that hold 4f electrons in the core."], "caution": "Some of these results are doubtful; see the notes after them.", "structure": {"cell": {"a": 4.099, "c": 10.158}, "sites": [["Nd", "2a", 0, 0, 0], ["Ir", "4d", 0, 0.5, 0.25], ["Si", "4e", 0, 0, 0.3742]], "relaxed_in": "r²SCAN", "starting_structure": "a calculated one from the Materials Project"}, "values": {"sites": {"Nd": {"Vzz_1e21_V_per_m2": null}, "Ir": {"Vzz_1e21_V_per_m2": -4.5, "asymmetry": 0.0, "Vzz_axis": "along c", "isotope": "191Ir", "quadrupole_coupling_size_MHz": 88.8, "highest_NQR_line_MHz": 44.4}, "Si": {"Vzz_1e21_V_per_m2": 1.35, "asymmetry": 0.0}}}, "ground_state": {"method": "r²SCAN", "program": "our DFT code", "energy_above_hull_meV_per_atom": 0, "magnetic_order_without_4f_moments": "none"}, "notes_on_the_results": {"notes": ["In 10²¹ V/m², Vzz comes out as −7.22 (asymmetry 0.00) at Nd. That isn't given as a value, since the 4f electrons are frozen as a round shell, which leaves out their own gradient.", "By Löwdin's projections in our DFT code, Ir's d orbitals hold 8.08 electrons, and dxy + dx²−y² − (dxz + dyz)/2 − dz² is −0.15, with z along the axis of Vzz. These counts move charge from anions to cations, so they compare only between sites with like neighbours, and to about 0.03 electron. A positive imbalance makes Vzz more positive, but uneven p orbitals, which aren't counted, often outweigh it.", "The gradient at Ir is less sure than the known error says.", "At Si, a coarser mesh of k-points may change the gradient by up to a quarter, or by 0.04 × 10²¹ V/m² where it is small.", "The remaining notes are on the crystal's structure and ground state.", "Learned potentials relaxed some other structures of this formula and put them higher, and DFT didn't calculate them, so one may still be lower."]}, "run_times": {"this_property": ["Our DFT code, r²SCAN single point with electric field gradients (5 atoms, 4,608 k-points): 43 s on 4 vCPUs (Intel Xeon).", "Our DFT code, r²SCAN single point with electric field gradients on a coarser k-mesh as a check (5 atoms, 2,304 k-points): 33 s on 4 vCPUs (Intel Xeon).", "Our DFT code, r²SCAN single point (5 atoms, 1,125 k-points): 10 s on 4 vCPUs (AMD EPYC).", "Together these used 5.7 vCPU-minutes."]}}